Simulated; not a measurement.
{"series": "Core levels after adsorption of MeOH on the metals, nitrides and oxides that meet in selective deposition", "what_changes": "the surface", "about": "These values are gathered from the members' own records, and the series may have further members that aren't given here. A pair of members is compared in the methods that have both. The methods disagree on it if two put it in opposite orders, each by more than any stated margin, and it's otherwise too close to tell if one is within that margin. Signs are counted likewise. A percentage is null where the mean size is within the margin. Agreement between methods doesn't show that they're right.", "quantities": [{"quantity": "O 1s binding energy from the Fermi level, in eV", "methods_and_checks": ["Plane-wave PAW DFT in VASP 6.6.1, as the difference of total energies with and without a core hole, corrected on a surface for the hole's periodic images. Each functional takes the same structure, which r²SCAN+rVV10 in our DFT code relaxed, mostly from a learned potential's proposal. Each element's binding energies are tied to one measured line, so the functionals' agreement on their size shows little, and it's their changes between members that test them. The runs have a frozen core, and on our test molecules r²SCAN's 2p shifts of Al, Si, P and S were on average 6 to 7% larger than all-electron PySCF's, by up to 0.6 eV, and some metals' were off by as large a share or more. A small shift whose initial- and final-state parts nearly cancel can be off by a larger one. A member with unlike atoms of an element gives the sort that its note names. Unless the quantity names an element, that atom can be of another element from one member to the next, as the one that binds comes first. Outside metals each face has its own zero, its vacuum level, so a change of binding energy between faces includes that of their potentials, and spectra wouldn't show it as it stands. Members can differ in their site and coverage, and their own records have the known errors."], "members": [{"member": "bare Co(0001)", "note": "1s of O in MeOH, bonded to H and C, and to Co of the surface", "r²SCAN": 533.13, "RPBE": 533.12, "PBEsol": 533.12}, {"member": "bare Ru(0001)", "note": "1s of O in MeOH, bonded to H and C, and to Ru of the surface", "r²SCAN": 533.1, "RPBE": 533.06, "PBEsol": 533.05}, {"member": "Ru(0001), with a quarter layer of O in hcp hollows (2×2)", "note": "1s of O in MeOH, bonded to H and C, and to Ru of the surface", "r²SCAN": 533.25, "RPBE": 533.23, "PBEsol": 533.22}, {"member": "bare Mo(110)", "note": "1s of O in MeOH, bonded to H and C, and to Mo of the surface", "r²SCAN": 533.51, "RPBE": 533.46, "PBEsol": 533.49}, {"member": "Mo(110), with half a layer of O in threefold hollows (2×1)", "note": "1s of O in MeOH, bonded to H and C, and to 2 Mo of the surface", "r²SCAN": 533.95, "RPBE": 533.88, "PBEsol": 533.92}, {"member": "bare W(110)", "note": "1s of O in MeOH, bonded to H and C, and to W of the surface; its sort is unchecked against measurements", "r²SCAN": 533.56, "RPBE": 533.55, "PBEsol": 533.6}, {"member": "bare TiN(100)", "note": "1s of O in MeOH, bonded to H and C, and to Ti of the surface; its sort is unchecked against measurements", "r²SCAN": 534.45, "RPBE": 534.3, "PBEsol": 534.32}, {"member": "TiN(111), with a full layer of O in the places of the next N, and H on one O in three", "note": "1s of O in MeOH (which has no bond to the surface), bonded to H and C; its own record has a doubt; its sort is unchecked against measurements. With a hole in every cell the work function is under 2 eV, so the species probably draws too many electrons.", "r²SCAN": 533.58, "RPBE": 533.54, "PBEsol": 533.53}], "agreement": {"margin": 0.1, "all methods": {"on_each_member's_sign": {"agree": 8, "disagree": 0}, "on_each_pair's_order": {"agree": 23, "disagree": 0, "too_close_to_tell": 5}}, "RPBE against r²SCAN": {"on_each_member's_sign": {"agree": 8, "disagree": 0}, "on_each_pair's_order": {"agree": 24, "disagree": 0, "too_close_to_tell": 4}, "mean_difference": -0.0488, "mean_absolute_difference_as_percent_of_the_mean_size": 0.0, "mean_absolute_difference_in_changes_between_members_as_percent_of_their_mean_size": 9.4}, "PBEsol against r²SCAN": {"on_each_member's_sign": {"agree": 8, "disagree": 0}, "on_each_pair's_order": {"agree": 23, "disagree": 0, "too_close_to_tell": 5}, "mean_difference": -0.035, "mean_absolute_difference_as_percent_of_the_mean_size": 0.0, "mean_absolute_difference_in_changes_between_members_as_percent_of_their_mean_size": 10.1}}}, {"quantity": "shift from free MeOH's O bonded to H and C, in eV", "methods_and_checks": ["Plane-wave PAW DFT in VASP 6.6.1, as the difference of total energies with and without a core hole, corrected on a surface for the hole's periodic images. Each functional takes the same structure, which r²SCAN+rVV10 in our DFT code relaxed, mostly from a learned potential's proposal. Each element's binding energies are tied to one measured line, so the functionals' agreement on their size shows little, and it's their changes between members that test them. The runs have a frozen core, and on our test molecules r²SCAN's 2p shifts of Al, Si, P and S were on average 6 to 7% larger than all-electron PySCF's, by up to 0.6 eV, and some metals' were off by as large a share or more. A small shift whose initial- and final-state parts nearly cancel can be off by a larger one. A member with unlike atoms of an element gives the sort that its note names. Unless the quantity names an element, that atom can be of another element from one member to the next, as the one that binds comes first. Outside metals each face has its own zero, its vacuum level, so a change of binding energy between faces includes that of their potentials, and spectra wouldn't show it as it stands. Members can differ in their site and coverage, and their own records have the known errors."], "members": [{"member": "bare Co(0001)", "note": "1s of O in MeOH, bonded to H and C, and to Co of the surface; counted from free MeOH's O bonded to H and C", "r²SCAN": -0.96, "RPBE": -1.18, "PBEsol": -0.96}, {"member": "bare Ru(0001)", "note": "1s of O in MeOH, bonded to H and C, and to Ru of the surface; counted from free MeOH's O bonded to H and C", "r²SCAN": -0.95, "RPBE": -1.16, "PBEsol": -0.95}, {"member": "Ru(0001), with a quarter layer of O in hcp hollows (2×2)", "note": "1s of O in MeOH, bonded to H and C, and to Ru of the surface; counted from free MeOH's O bonded to H and C", "r²SCAN": -0.64, "RPBE": -0.83, "PBEsol": -0.65}, {"member": "bare Mo(110)", "note": "1s of O in MeOH, bonded to H and C, and to Mo of the surface; counted from free MeOH's O bonded to H and C", "r²SCAN": -0.96, "RPBE": -1.18, "PBEsol": -0.95}, {"member": "Mo(110), with half a layer of O in threefold hollows (2×1)", "note": "1s of O in MeOH, bonded to H and C, and to 2 Mo of the surface; counted from free MeOH's O bonded to H and C", "r²SCAN": -0.05, "RPBE": -0.3, "PBEsol": -0.11}, {"member": "bare W(110)", "note": "1s of O in MeOH, bonded to H and C, and to W of the surface; counted from free MeOH's O bonded to H and C; its sort is unchecked against measurements", "r²SCAN": -0.63, "RPBE": -0.86, "PBEsol": -0.66}, {"member": "bare TiN(100)", "note": "1s of O in MeOH, bonded to H and C, and to Ti of the surface; counted from free MeOH's O bonded to H and C; its sort is unchecked against measurements", "r²SCAN": -1.94, "RPBE": -2.16, "PBEsol": -1.95}, {"member": "TiN(111), with a full layer of O in the places of the next N, and H on one O in three", "note": "1s of O in MeOH (which has no bond to the surface), bonded to H and C; counted from free MeOH's O bonded to H and C; its own record has a doubt; its sort is unchecked against measurements. With a hole in every cell the work function is under 2 eV, so the species probably draws too many electrons.", "r²SCAN": -2.04, "RPBE": -2.2, "PBEsol": -2.09}, {"member": "hydroxylated α-Al₂O₃(0001), with 15.3 bridging OH per nm²", "note": "1s of O in MeOH (which has no bond to the surface), bonded to H and C; counted from free MeOH's O bonded to H and C", "r²SCAN": -2.25, "HSE06": -2.26, "PBEsol": -2.28}, {"member": "hydroxylated monoclinic HfO₂(-111), with 2.3 terminal OH and 2.3 bridging OH per nm²", "note": "1s of O in MeOH, bonded to H and C, and to Hf of the surface; counted from free MeOH's O bonded to H and C; its sort is unchecked against measurements", "r²SCAN": -1.11, "HSE06": -1.1, "PBEsol": -1.18}, {"member": "amorphous SiO₂ with 4.1 OH per nm²", "note": "1s of O in MeOH (which has no bond to the surface), bonded to H and C; counted from free MeOH's O bonded to H and C; its sort is unchecked against measurements", "r²SCAN": -0.33, "HSE06": -0.34, "PBEsol": -0.39}, {"member": "α-cristobalite SiO₂(101) with 4.9 single silanols per nm²", "note": "1s of O in MeOH (which has no bond to the surface), bonded to H and C; counted from free MeOH's O bonded to H and C; its sort is unchecked against measurements", "r²SCAN": 0.02, "HSE06": 0.02, "PBEsol": 0.0}, {"member": "α-cristobalite SiO₂(101) with 2.4 OSiMe₃ and 2.4 OH per nm²", "note": "1s of O in MeOH (which has no bond to the surface), bonded to H and C; counted from free MeOH's O bonded to H and C; its sort is unchecked against measurements", "r²SCAN": -1.28, "HSE06": -1.3, "PBEsol": -1.35}], "agreement": {"margin": 0.1, "all methods": {"on_each_member's_sign": {"agree": 11, "disagree": 0, "too_close_to_tell": 2}, "on_each_pair's_order": {"agree": 72, "disagree": 0, "too_close_to_tell": 6}}, "PBEsol against r²SCAN": {"on_each_member's_sign": {"agree": 11, "disagree": 0, "too_close_to_tell": 2}, "on_each_pair's_order": {"agree": 72, "disagree": 0, "too_close_to_tell": 6}, "mean_difference": -0.0308, "mean_absolute_difference_as_percent_of_the_mean_size": 3.2, "mean_absolute_difference_in_changes_between_members_as_percent_of_their_mean_size": 4.0}, "RPBE against r²SCAN": {"on_each_member's_sign": {"agree": 7, "disagree": 0, "too_close_to_tell": 1}, "on_each_pair's_order": {"agree": 23, "disagree": 0, "too_close_to_tell": 5}, "mean_difference": -0.213, "mean_absolute_difference_as_percent_of_the_mean_size": 20.8, "mean_absolute_difference_in_changes_between_members_as_percent_of_their_mean_size": 4.0}, "HSE06 against r²SCAN": {"on_each_member's_sign": {"agree": 4, "disagree": 0, "too_close_to_tell": 1}, "on_each_pair's_order": {"agree": 10, "disagree": 0}, "mean_difference": -0.006, "mean_absolute_difference_as_percent_of_the_mean_size": 1.0, "mean_absolute_difference_in_changes_between_members_as_percent_of_their_mean_size": 1.3}}}, {"quantity": "C 1s binding energy from the Fermi level, in eV", "methods_and_checks": ["Plane-wave PAW DFT in VASP 6.6.1, as the difference of total energies with and without a core hole, corrected on a surface for the hole's periodic images. Each functional takes the same structure, which r²SCAN+rVV10 in our DFT code relaxed, mostly from a learned potential's proposal. Each element's binding energies are tied to one measured line, so the functionals' agreement on their size shows little, and it's their changes between members that test them. The runs have a frozen core, and on our test molecules r²SCAN's 2p shifts of Al, Si, P and S were on average 6 to 7% larger than all-electron PySCF's, by up to 0.6 eV, and some metals' were off by as large a share or more. A small shift whose initial- and final-state parts nearly cancel can be off by a larger one. A member with unlike atoms of an element gives the sort that its note names. Unless the quantity names an element, that atom can be of another element from one member to the next, as the one that binds comes first. Outside metals each face has its own zero, its vacuum level, so a change of binding energy between faces includes that of their potentials, and spectra wouldn't show it as it stands. Members can differ in their site and coverage, and their own records have the known errors."], "members": [{"member": "bare Co(0001)", "note": "1s of C in MeOH, bonded to 3 H and O", "r²SCAN": 286.34, "RPBE": 286.32, "PBEsol": 286.19}, {"member": "bare Ru(0001)", "note": "1s of C in MeOH, bonded to 3 H and O", "r²SCAN": 286.24, "RPBE": 286.16, "PBEsol": 286.01}, {"member": "Ru(0001), with a quarter layer of O in hcp hollows (2×2)", "note": "1s of C in MeOH, bonded to 3 H and O", "r²SCAN": 286.34, "RPBE": 286.31, "PBEsol": 286.16}, {"member": "bare Mo(110)", "note": "1s of C in MeOH, bonded to 3 H and O", "r²SCAN": 286.64, "RPBE": 286.55, "PBEsol": 286.45}, {"member": "Mo(110), with half a layer of O in threefold hollows (2×1)", "note": "1s of C in MeOH, bonded to 3 H and O", "r²SCAN": 286.79, "RPBE": 286.7, "PBEsol": 286.58}, {"member": "bare W(110)", "note": "1s of C in MeOH, bonded to 3 H and O; its sort is unchecked against measurements", "r²SCAN": 286.58, "RPBE": 286.51, "PBEsol": 286.44}, {"member": "bare TiN(100)", "note": "1s of C in MeOH, bonded to 3 H and O; its sort is unchecked against measurements", "r²SCAN": 287.91, "RPBE": 287.69, "PBEsol": 287.63}, {"member": "TiN(111), with a full layer of O in the places of the next N, and H on one O in three", "note": "1s of C in MeOH (which has no bond to the surface), bonded to 3 H and O; its own record has a doubt; its sort is unchecked against measurements. With a hole in every cell the work function is under 2 eV, so the species probably draws too many electrons.", "r²SCAN": 287.5, "RPBE": 287.31, "PBEsol": 287.28}], "agreement": {"margin": 0.1, "all methods": {"on_each_member's_sign": {"agree": 8, "disagree": 0}, "on_each_pair's_order": {"agree": 24, "disagree": 0, "too_close_to_tell": 4}}, "RPBE against r²SCAN": {"on_each_member's_sign": {"agree": 8, "disagree": 0}, "on_each_pair's_order": {"agree": 24, "disagree": 0, "too_close_to_tell": 4}, "mean_difference": -0.0987, "mean_absolute_difference_as_percent_of_the_mean_size": 0.0, "mean_absolute_difference_in_changes_between_members_as_percent_of_their_mean_size": 12.0}, "PBEsol against r²SCAN": {"on_each_member's_sign": {"agree": 8, "disagree": 0}, "on_each_pair's_order": {"agree": 24, "disagree": 0, "too_close_to_tell": 4}, "mean_difference": -0.2, "mean_absolute_difference_as_percent_of_the_mean_size": 0.1, "mean_absolute_difference_in_changes_between_members_as_percent_of_their_mean_size": 8.0}}}, {"quantity": "shift from free MeOH's C bonded to 3 H and O, in eV", "methods_and_checks": ["Plane-wave PAW DFT in VASP 6.6.1, as the difference of total energies with and without a core hole, corrected on a surface for the hole's periodic images. Each functional takes the same structure, which r²SCAN+rVV10 in our DFT code relaxed, mostly from a learned potential's proposal. Each element's binding energies are tied to one measured line, so the functionals' agreement on their size shows little, and it's their changes between members that test them. The runs have a frozen core, and on our test molecules r²SCAN's 2p shifts of Al, Si, P and S were on average 6 to 7% larger than all-electron PySCF's, by up to 0.6 eV, and some metals' were off by as large a share or more. A small shift whose initial- and final-state parts nearly cancel can be off by a larger one. A member with unlike atoms of an element gives the sort that its note names. Unless the quantity names an element, that atom can be of another element from one member to the next, as the one that binds comes first. Outside metals each face has its own zero, its vacuum level, so a change of binding energy between faces includes that of their potentials, and spectra wouldn't show it as it stands. Members can differ in their site and coverage, and their own records have the known errors."], "members": [{"member": "bare Co(0001)", "note": "1s of C in MeOH, bonded to 3 H and O; counted from free MeOH's C bonded to 3 H and O", "r²SCAN": -1.15, "RPBE": -1.33, "PBEsol": -1.18}, {"member": "bare Ru(0001)", "note": "1s of C in MeOH, bonded to 3 H and O; counted from free MeOH's C bonded to 3 H and O", "r²SCAN": -1.22, "RPBE": -1.41, "PBEsol": -1.29}, {"member": "Ru(0001), with a quarter layer of O in hcp hollows (2×2)", "note": "1s of C in MeOH, bonded to 3 H and O; counted from free MeOH's C bonded to 3 H and O", "r²SCAN": -0.95, "RPBE": -1.11, "PBEsol": -1.02}, {"member": "bare Mo(110)", "note": "1s of C in MeOH, bonded to 3 H and O; counted from free MeOH's C bonded to 3 H and O", "r²SCAN": -1.22, "RPBE": -1.44, "PBEsol": -1.29}, {"member": "Mo(110), with half a layer of O in threefold hollows (2×1)", "note": "1s of C in MeOH, bonded to 3 H and O; counted from free MeOH's C bonded to 3 H and O", "r²SCAN": -0.62, "RPBE": -0.84, "PBEsol": -0.74}, {"member": "bare W(110)", "note": "1s of C in MeOH, bonded to 3 H and O; counted from free MeOH's C bonded to 3 H and O; its sort is unchecked against measurements", "r²SCAN": -1.01, "RPBE": -1.24, "PBEsol": -1.12}, {"member": "bare TiN(100)", "note": "1s of C in MeOH, bonded to 3 H and O; counted from free MeOH's C bonded to 3 H and O; its sort is unchecked against measurements", "r²SCAN": -1.88, "RPBE": -2.12, "PBEsol": -1.94}, {"member": "TiN(111), with a full layer of O in the places of the next N, and H on one O in three", "note": "1s of C in MeOH (which has no bond to the surface), bonded to 3 H and O; counted from free MeOH's C bonded to 3 H and O; its own record has a doubt; its sort is unchecked against measurements. With a hole in every cell the work function is under 2 eV, so the species probably draws too many electrons.", "r²SCAN": -1.52, "RPBE": -1.78, "PBEsol": -1.64}, {"member": "hydroxylated α-Al₂O₃(0001), with 15.3 bridging OH per nm²", "note": "1s of C in MeOH (which has no bond to the surface), bonded to 3 H and O; counted from free MeOH's C bonded to 3 H and O", "r²SCAN": -1.44, "HSE06": -1.44, "PBEsol": -1.49}, {"member": "hydroxylated monoclinic HfO₂(-111), with 2.3 terminal OH and 2.3 bridging OH per nm²", "note": "1s of C in MeOH, bonded to 3 H and O; counted from free MeOH's C bonded to 3 H and O; its sort is unchecked against measurements", "r²SCAN": -0.93, "HSE06": -0.9, "PBEsol": -1.01}, {"member": "amorphous SiO₂ with 4.1 OH per nm²", "note": "1s of C in MeOH (which has no bond to the surface), bonded to 3 H and O; counted from free MeOH's C bonded to 3 H and O; its sort is unchecked against measurements", "r²SCAN": -0.31, "HSE06": -0.31, "PBEsol": -0.38}, {"member": "α-cristobalite SiO₂(101) with 4.9 single silanols per nm²", "note": "1s of C in MeOH (which has no bond to the surface), bonded to 3 H and O; counted from free MeOH's C bonded to 3 H and O; its sort is unchecked against measurements", "r²SCAN": 0.2, "HSE06": 0.2, "PBEsol": 0.16}, {"member": "α-cristobalite SiO₂(101) with 2.4 OSiMe₃ and 2.4 OH per nm²", "note": "1s of C in MeOH (which has no bond to the surface), bonded to 3 H and O; counted from free MeOH's C bonded to 3 H and O; its sort is unchecked against measurements", "r²SCAN": -1.25, "HSE06": -1.26, "PBEsol": -1.32}], "agreement": {"margin": 0.1, "all methods": {"on_each_member's_sign": {"agree": 13, "disagree": 0}, "on_each_pair's_order": {"agree": 67, "disagree": 0, "too_close_to_tell": 11}}, "PBEsol against r²SCAN": {"on_each_member's_sign": {"agree": 13, "disagree": 0}, "on_each_pair's_order": {"agree": 67, "disagree": 0, "too_close_to_tell": 11}, "mean_difference": -0.0738, "mean_absolute_difference_as_percent_of_the_mean_size": 7.0, "mean_absolute_difference_in_changes_between_members_as_percent_of_their_mean_size": 5.3}, "RPBE against r²SCAN": {"on_each_member's_sign": {"agree": 8, "disagree": 0}, "on_each_pair's_order": {"agree": 23, "disagree": 0, "too_close_to_tell": 5}, "mean_difference": -0.213, "mean_absolute_difference_as_percent_of_the_mean_size": 17.8, "mean_absolute_difference_in_changes_between_members_as_percent_of_their_mean_size": 9.1}, "HSE06 against r²SCAN": {"on_each_member's_sign": {"agree": 5, "disagree": 0}, "on_each_pair's_order": {"agree": 10, "disagree": 0}, "mean_difference": 0.004, "mean_absolute_difference_as_percent_of_the_mean_size": 1.0, "mean_absolute_difference_in_changes_between_members_as_percent_of_their_mean_size": 1.9}}}, {"quantity": "shift from the substrate's own line, of a surface atom that the species has changed, in eV", "methods_and_checks": ["Plane-wave PAW DFT in VASP 6.6.1, as the difference of total energies with and without a core hole, corrected on a surface for the hole's periodic images. Each functional takes the same structure, which r²SCAN+rVV10 in our DFT code relaxed, mostly from a learned potential's proposal. Each element's binding energies are tied to one measured line, so the functionals' agreement on their size shows little, and it's their changes between members that test them. The runs have a frozen core, and on our test molecules r²SCAN's 2p shifts of Al, Si, P and S were on average 6 to 7% larger than all-electron PySCF's, by up to 0.6 eV, and some metals' were off by as large a share or more. A small shift whose initial- and final-state parts nearly cancel can be off by a larger one. A member with unlike atoms of an element gives the sort that its note names. Unless the quantity names an element, that atom can be of another element from one member to the next, as the one that binds comes first. Outside metals each face has its own zero, its vacuum level, so a change of binding energy between faces includes that of their potentials, and spectra wouldn't show it as it stands. Members can differ in their site and coverage, and their own records have the known errors."], "members": [{"member": "bare Co(0001)", "note": "2p3/2 of surface Co bonded to 9 Co, and to O of the species; its own record has a doubt", "r²SCAN": -0.1, "RPBE": -0.14, "PBEsol": -0.13}, {"member": "bare Ru(0001)", "note": "3d5/2 of surface Ru bonded to 9 Ru, and to O of the species", "r²SCAN": -0.16, "RPBE": -0.17, "PBEsol": -0.13}, {"member": "Ru(0001), with a quarter layer of O in hcp hollows (2×2)", "note": "3d5/2 of surface Ru bonded to 9 Ru, and to O of the species", "r²SCAN": -0.29, "RPBE": -0.28, "PBEsol": -0.24}, {"member": "bare Mo(110)", "note": "3d5/2 of surface Mo bonded to 10 Mo, and to O of the species", "r²SCAN": 0.01, "RPBE": -0.03, "PBEsol": -0.01}, {"member": "Mo(110), with half a layer of O in threefold hollows (2×1)", "note": "3d5/2 of surface Mo bonded to 2 O and 10 Mo, and to O of the species", "r²SCAN": 0.47, "RPBE": 0.42, "PBEsol": 0.42}, {"member": "bare W(110)", "note": "4f7/2 of surface W bonded to 10 W, and to O of the species; its sort is unchecked against measurements", "r²SCAN": 0.02, "RPBE": 0.02, "PBEsol": 0.03}, {"member": "bare TiN(100)", "note": "2p3/2 of surface Ti bonded to 5 N, and to O of the species; its sort is unchecked against measurements", "r²SCAN": 0.16, "RPBE": 0.12, "PBEsol": 0.13}, {"member": "hydroxylated monoclinic HfO₂(-111), with 2.3 terminal OH and 2.3 bridging OH per nm²", "note": "4f7/2 of surface Hf bonded to 6 O, and to O of the species; its sort is unchecked against measurements", "r²SCAN": 0.17, "HSE06": 0.19, "PBEsol": 0.16}], "agreement": {"margin": 0.1, "all methods": {"on_each_member's_sign": {"agree": 5, "disagree": 0, "too_close_to_tell": 3}, "on_each_pair's_order": {"agree": 24, "disagree": 0, "too_close_to_tell": 4}}, "PBEsol against r²SCAN": {"on_each_member's_sign": {"agree": 5, "disagree": 0, "too_close_to_tell": 3}, "on_each_pair's_order": {"agree": 24, "disagree": 0, "too_close_to_tell": 4}, "mean_difference": -0.00625, "mean_absolute_difference_as_percent_of_the_mean_size": 16.7, "mean_absolute_difference_in_changes_between_members_as_percent_of_their_mean_size": 14.6}, "RPBE against r²SCAN": {"on_each_member's_sign": {"agree": 4, "disagree": 0, "too_close_to_tell": 3}, "on_each_pair's_order": {"agree": 18, "disagree": 0, "too_close_to_tell": 3}, "mean_difference": -0.0243, "mean_absolute_difference_as_percent_of_the_mean_size": 15.7, "mean_absolute_difference_in_changes_between_members_as_percent_of_their_mean_size": 9.5}}}, {"quantity": "O 1s binding energy from the clean face's vacuum level, in eV", "methods_and_checks": ["Plane-wave PAW DFT in VASP 6.6.1, as the difference of total energies with and without a core hole, corrected on a surface for the hole's periodic images. Each functional takes the same structure, which r²SCAN+rVV10 in our DFT code relaxed, mostly from a learned potential's proposal. Each element's binding energies are tied to one measured line, so the functionals' agreement on their size shows little, and it's their changes between members that test them. The runs have a frozen core, and on our test molecules r²SCAN's 2p shifts of Al, Si, P and S were on average 6 to 7% larger than all-electron PySCF's, by up to 0.6 eV, and some metals' were off by as large a share or more. A small shift whose initial- and final-state parts nearly cancel can be off by a larger one. A member with unlike atoms of an element gives the sort that its note names. Unless the quantity names an element, that atom can be of another element from one member to the next, as the one that binds comes first. Outside metals each face has its own zero, its vacuum level, so a change of binding energy between faces includes that of their potentials, and spectra wouldn't show it as it stands. Members can differ in their site and coverage, and their own records have the known errors."], "members": [{"member": "hydroxylated α-Al₂O₃(0001), with 15.3 bridging OH per nm²", "note": "1s of O in MeOH (which has no bond to the surface), bonded to H and C", "r²SCAN": 536.86, "HSE06": 536.84, "PBEsol": 536.9}, {"member": "hydroxylated monoclinic HfO₂(-111), with 2.3 terminal OH and 2.3 bridging OH per nm²", "note": "1s of O in MeOH, bonded to H and C, and to Hf of the surface; its sort is unchecked against measurements", "r²SCAN": 537.99, "HSE06": 538.0, "PBEsol": 538.0}, {"member": "amorphous SiO₂ with 4.1 OH per nm²", "note": "1s of O in MeOH (which has no bond to the surface), bonded to H and C; its sort is unchecked against measurements", "r²SCAN": 538.78, "HSE06": 538.76, "PBEsol": 538.79}, {"member": "α-cristobalite SiO₂(101) with 4.9 single silanols per nm²", "note": "1s of O in MeOH (which has no bond to the surface), bonded to H and C; its sort is unchecked against measurements", "r²SCAN": 539.13, "HSE06": 539.12, "PBEsol": 539.18}, {"member": "α-cristobalite SiO₂(101) with 2.4 OSiMe₃ and 2.4 OH per nm²", "note": "1s of O in MeOH (which has no bond to the surface), bonded to H and C; its sort is unchecked against measurements", "r²SCAN": 537.82, "HSE06": 537.8, "PBEsol": 537.83}], "agreement": {"margin": 0.1, "all methods": {"on_each_member's_sign": {"agree": 5, "disagree": 0}, "on_each_pair's_order": {"agree": 10, "disagree": 0}}, "HSE06 against r²SCAN": {"on_each_member's_sign": {"agree": 5, "disagree": 0}, "on_each_pair's_order": {"agree": 10, "disagree": 0}, "mean_difference": -0.012, "mean_absolute_difference_as_percent_of_the_mean_size": 0.0, "mean_absolute_difference_in_changes_between_members_as_percent_of_their_mean_size": 1.3}, "PBEsol against r²SCAN": {"on_each_member's_sign": {"agree": 5, "disagree": 0}, "on_each_pair's_order": {"agree": 10, "disagree": 0}, "mean_difference": 0.024, "mean_absolute_difference_as_percent_of_the_mean_size": 0.0, "mean_absolute_difference_in_changes_between_members_as_percent_of_their_mean_size": 2.0}}}, {"quantity": "C 1s binding energy from the clean face's vacuum level, in eV", "methods_and_checks": ["Plane-wave PAW DFT in VASP 6.6.1, as the difference of total energies with and without a core hole, corrected on a surface for the hole's periodic images. Each functional takes the same structure, which r²SCAN+rVV10 in our DFT code relaxed, mostly from a learned potential's proposal. Each element's binding energies are tied to one measured line, so the functionals' agreement on their size shows little, and it's their changes between members that test them. The runs have a frozen core, and on our test molecules r²SCAN's 2p shifts of Al, Si, P and S were on average 6 to 7% larger than all-electron PySCF's, by up to 0.6 eV, and some metals' were off by as large a share or more. A small shift whose initial- and final-state parts nearly cancel can be off by a larger one. A member with unlike atoms of an element gives the sort that its note names. Unless the quantity names an element, that atom can be of another element from one member to the next, as the one that binds comes first. Outside metals each face has its own zero, its vacuum level, so a change of binding energy between faces includes that of their potentials, and spectra wouldn't show it as it stands. Members can differ in their site and coverage, and their own records have the known errors."], "members": [{"member": "hydroxylated α-Al₂O₃(0001), with 15.3 bridging OH per nm²", "note": "1s of C in MeOH (which has no bond to the surface), bonded to 3 H and O", "r²SCAN": 291.06, "HSE06": 291.08, "PBEsol": 290.99}, {"member": "hydroxylated monoclinic HfO₂(-111), with 2.3 terminal OH and 2.3 bridging OH per nm²", "note": "1s of C in MeOH, bonded to 3 H and O; its sort is unchecked against measurements", "r²SCAN": 291.58, "HSE06": 291.62, "PBEsol": 291.47}, {"member": "amorphous SiO₂ with 4.1 OH per nm²", "note": "1s of C in MeOH (which has no bond to the surface), bonded to 3 H and O; its sort is unchecked against measurements", "r²SCAN": 292.2, "HSE06": 292.22, "PBEsol": 292.1}, {"member": "α-cristobalite SiO₂(101) with 4.9 single silanols per nm²", "note": "1s of C in MeOH (which has no bond to the surface), bonded to 3 H and O; its sort is unchecked against measurements", "r²SCAN": 292.7, "HSE06": 292.73, "PBEsol": 292.64}, {"member": "α-cristobalite SiO₂(101) with 2.4 OSiMe₃ and 2.4 OH per nm²", "note": "1s of C in MeOH (which has no bond to the surface), bonded to 3 H and O; its sort is unchecked against measurements", "r²SCAN": 291.25, "HSE06": 291.27, "PBEsol": 291.16}], "agreement": {"margin": 0.1, "all methods": {"on_each_member's_sign": {"agree": 5, "disagree": 0}, "on_each_pair's_order": {"agree": 10, "disagree": 0}}, "HSE06 against r²SCAN": {"on_each_member's_sign": {"agree": 5, "disagree": 0}, "on_each_pair's_order": {"agree": 10, "disagree": 0}, "mean_difference": 0.026, "mean_absolute_difference_as_percent_of_the_mean_size": 0.0, "mean_absolute_difference_in_changes_between_members_as_percent_of_their_mean_size": 1.2}, "PBEsol against r²SCAN": {"on_each_member's_sign": {"agree": 5, "disagree": 0}, "on_each_pair's_order": {"agree": 10, "disagree": 0}, "mean_difference": -0.086, "mean_absolute_difference_as_percent_of_the_mean_size": 0.0, "mean_absolute_difference_in_changes_between_members_as_percent_of_their_mean_size": 3.1}}}]}